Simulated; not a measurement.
{"formula": "La2W2O9", "space_group": "P-1", "property": "point defect", "of": {"defect": "interstitial La"}, "method": {"name": "DD-RSH-CAM supercell at one k-point, with the atoms held where r²SCAN left them after a search in PBEsol, and corrected for its size", "program": "VASP 6.6.1, with our DFT code for the band gap and the permittivities, and pydefect 0.10.1 for the correction", "known_error": "This sort of defect wasn't checked systematically, but donors' levels deeper than 0.1 eV were 0.4 eV from measured ones on average, and anion vacancies' 0.2 eV."}, "notes": ["Charges from +3 to −1 were calculated, in a supercell of 78 atoms whose images lie 9.7 Å apart. There, at one mean-value k-point, away from Γ, VASP relaxed 14 defect structures with PBEsol, and then, with r²SCAN, the best at each charge that the defect held. A relaxation stops, often at its first step in the second functional, once it is predicted to gain under 4 meV more in the first or 8 meV in the second, and that gain is counted. One that runs out of steps may have up to 50 meV left. The size correction (after Kumagai and Oba) uses a static permittivity of 15 to 39 by axis.", "Where La has a partly filled d or f shell, its levels are less sure, since its structures and spins are r²SCAN's, and a hybrid too can misplace such a shell.", "Each charge's spin was chosen in PBEsol, at a k-point that splits degenerate levels, so a higher one may be the true one. Only its likeliest places were calculated, so a lower one may have been missed. Only the nearest neighbours are listed, so longer bonds may be left out.", "The remaining notes are on the crystal's structure and ground state.", "In a wide-gap oxide of Ti, V, Nb, Ta, Mo or W, the gap in r²SCAN is typically 0 to 15% below the measured edge of absorption, by our tests."], "caution": "Some of these results are doubtful; see the notes after them.", "structure": {"cell": {"a": 7.048, "b": 7.292, "c": 7.304, "alpha": 70.42, "beta": 83.41, "gamma": 84.98}, "sites": [["La", "2i", 0.124, 0.4123, 0.2708], ["La", "2i", 0.3427, 0.8486, 0.742], ["W", "2i", 0.2219, 0.9385, 0.2711], ["W", "2i", 0.3435, 0.3543, 0.7971], ["O", "2i", 0.0091, 0.0955, 0.2288], ["O", "2i", 0.1581, 0.7459, 0.4909], ["O", "2i", 0.1545, 0.354, 0.65], ["O", "2i", 0.1818, 0.5282, 0.9038], ["O", "2i", 0.2275, 0.8181, 0.0887], ["O", "2i", 0.3127, 0.0899, 0.4166], ["O", "2i", 0.3564, 0.1973, 0.0544], ["O", "2i", 0.4786, 0.4649, 0.292], ["O", "2i", 0.4873, 0.1542, 0.7233]], "relaxed_in": "r²SCAN", "starting_structure": "a measured one from the Crystallography Open Database"}, "values": {"host_band_gap_eV": 5.59, "stable_charges": null, "transition_levels": [{"charges": "+3/+2", "above_valence_band_eV": 3.92, "below_conduction_band_eV": 1.68}, {"charges": "+2/0", "above_valence_band_eV": null, "below_conduction_band_eV": null}]}, "ground_state": {"method": "r²SCAN", "program": "our DFT code", "energy_above_hull_meV_per_atom": 0, "magnetic_order": "none"}, "notes_on_the_results": {"notes": ["VASP then ran DD-RSH-CAM on five of the defect's structures and on the perfect cell, with the atoms held. Those are the states that were stable in r²SCAN or might become so, and the hybrid hasn't tested any other charge. The valence-band top is the perfect cell's highest level, moved by r²SCAN's step from its k-point to the true top, and the gap of 5.6 eV is DD-RSH-CAM's by our DFT code. These values leave out spin–orbit coupling, which narrows the ground state's gap by 0.02 eV. DD-RSH-CAM's share of exact exchange falls from 100% at short range to 22% at long range, which is the inverse of the crystal's electronic permittivity, and is half way between at 0.3 Å. Where a band edge is made of d levels whose shell isn't full, DD-RSH-CAM's gap can be far too wide: by 1 to 3 eV in the monoxides from MnO to NiO (Liu et al., 2020, J. Phys.: Condens. Matter 32, 015502). In our tests it is 0.7 eV too wide in TiO₂, whose shell is empty, and in LiCoO₂, whose cobalt has no moment, it is 6.5 eV where HSE06 gives 4.2.", "The study in r²SCAN has these doubts. The closed shell at a charge of +1 came out unstable beside a stable open one, from whose structure it wasn't started. So a lower form or spin of it may have been missed, and its energy and levels aren't settled. The hybrid ran only on its structures, so a level beside a charge of +1 isn't settled here either.", "As the Fermi level rises through the gap, the defect's charge seems to go from +3 to +2, then 0. (+3/+2) lies 3.92 eV above the valence-band top and 1.68 eV below the conduction-band bottom. (+2/0) isn't settled, and came out 4.30 eV above the valence-band top and 1.30 eV below the conduction-band bottom. It takes more than one electron at once (negative U), and there the charge +1 lies 0.73 eV higher. No negative state was found to be stable in the gap.", "Counting from the valence-band top, the study from r²SCAN's energies, in HSE06's gap of 4.5 eV, has (+3/+2) at 3.47 eV; (+2/0) at 3.72 eV. That puts (+3/+2) 1.01 eV and (+2/0) 0.76 eV below HSE06's conduction-band bottom. Not all of that study's levels are settled.", "At a charge of +3, it has 5 O at 2.19 to 2.45 Å. At a charge of +2, with one unpaired electron and 82% of the atoms' spin on one W, it has 5 O at 2.20 to 2.38 Å. At a charge of 0, with one unpaired electron and 82% of the atoms' spin on three W, it has 6 O at 2.23 to 2.62 Å.", "At a charge of +2, DD-RSH-CAM leaves a force of 1.1 eV/Å, net of any in the perfect cell, on an atom, so that state might gain up to some tenths of an eV by relaxing.", "Another form of this crystal is 4 meV per atom lower, so this one may be unstable to a distortion that this supercell can't hold."]}, "run_times": {"this_property": ["Our DFT code, r²SCAN DFPT permittivity and Born charges with their ground state (26 atoms, 36 k-points, further k-points of its own for the field's response): 4 s on one H100 GPU.", "Our DFT code, RPA@r²SCAN dielectric matrix at one q-point with its ground state (26 atoms, 2 k-points, 1,464 empty bands, 150 eV screening cutoff): 60 s on 16 vCPUs (AMD EPYC).", "Our DFT code, DD-RSH-CAM single point (26 atoms, 3×3×3 k-mesh): 2.7 min on 16 vCPUs (AMD EPYC).", "Our DFT code, DD-RSH-CAM's screened stand-in single point with band energies (26 atoms, 3×3×3 k-mesh, bands at 1 k-point): 3.4 min on 16 vCPUs (AMD EPYC).", "Our DFT code, r²SCAN single point (26 atoms, 36 k-points): 26 s on 4 vCPUs (Intel Xeon Platinum 8259CL).", "Our DFT code, HSE06 single point with band energies (26 atoms, 3×3×3 k-mesh, bands at 1 k-point): 2.2 min on 16 vCPUs (AMD EPYC).", "Our DFT code, r²SCAN single point with band energies (26 atoms, 60 k-points, bands at 4 k-points): 65 s on 4 vCPUs (Intel Xeon Platinum 8259CL).", "Our DFT code, r²SCAN DFPT Γ-point phonons, permittivity and Born charges with their ground state (26 atoms, 36 k-points, further k-points of its own for the field's response): 6 s on one H100 GPU.", "pydefect, finite-size charge corrections, 19 runs: 2 to 4 s each on 4 vCPUs, summing to 52 s.", "Its runs, timed or not, include those on the perfect crystal, and the semilocal search for the defect's structures."]}}